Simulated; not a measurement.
{"formula": "Y8C4O3", "space_group": "C2/m", "property": "electric field gradients and quadrupole couplings", "method": {"name": "r²SCAN", "program": "dft", "known_error": "In our tests on 74 crystals, 83 quadrupole couplings of various elements lay typically 10% from the measured ones, and within 25% four times in five, though small ones can be far off."}, "notes": ["The gradients are for atoms at rest. Vzz is the tensor's principal value of largest size. A coupling is the size of eQVzz/h, for the isotope's tabulated quadrupole moment Q (Stone, IAEA, INDC(NDS)-0833, 2021). A site's number counts its element's sites in the structure's order."], "caution": "Some of these results are doubtful; see the notes after them.", "values": {"sites": {"Y1": {"Vzz_1e21_V_per_m2": -13.9, "asymmetry": 0.77}, "Y2": {"Vzz_1e21_V_per_m2": -12.5, "asymmetry": 0.93}, "Y3": {"Vzz_1e21_V_per_m2": 8.71, "asymmetry": 0.49}, "Y4": {"Vzz_1e21_V_per_m2": -7.98, "asymmetry": 0.41}, "C1": {"Vzz_1e21_V_per_m2": -0.3, "asymmetry": 0.25}, "C2": {"Vzz_1e21_V_per_m2": 0.5, "asymmetry": 0.67}, "C3": {"Vzz_1e21_V_per_m2": 0.47, "asymmetry": 0.88}, "O1": {"Vzz_1e21_V_per_m2": -1.52, "asymmetry": 0.77, "Vzz_axis": "towards a neighbouring Y", "isotope": "17O", "quadrupole_coupling_size_MHz": 0.941, "highest_NQR_line_MHz": 0.259}, "O2": {"Vzz_1e21_V_per_m2": 1.17, "asymmetry": 0.32, "Vzz_axis": "at 74° to its shortest bond (to Y)", "isotope": "17O", "quadrupole_coupling_size_MHz": 0.723, "highest_NQR_line_MHz": 0.213}}}, "structure": {"cell": {"a": 9.952, "b": 10.016, "c": 7.029, "beta": 134.77}, "sites": [["Y", "4g", 0, 0.2432, 0], ["Y", "4h", 0, 0.2536, 0.5], ["Y", "4i", 0.2462, 0, 0.4821], ["Y", "4i", 0.2459, 0, 0.9993], ["C", "2a", 0, 0, 0], ["C", "2d", 0, 0.5, 0.5], ["C", "4e", 0.25, 0.25, 0], ["O", "2c", 0, 0, 0.5], ["O", "4f", 0.25, 0.25, 0.5]], "relaxed_in": "r²SCAN", "starting_structure": "a calculated one from the Alexandria database"}, "ground_state": {"method": "r²SCAN", "program": "dft", "energy_above_hull_meV_per_atom": 37, "magnetic_order": "none"}, "notes_on_the_results": {"notes": ["By Löwdin's projections, O1's p orbital along the axis of Vzz holds 1.68 electrons, and the two across it 1.66 each on average; O2's p orbital along the axis of Vzz holds 1.66 electrons, and the two across it 1.67 each on average. These counts move charge from anions to cations, so they compare only between sites with like neighbours, and to about 0.03 electron. In our tests an imbalance of under 0.2 electron followed the gradient poorly.", "At Y1, Y2, Y3, Y4, C1, C2 and C3, a coarser mesh of k-points may change the gradient by up to a quarter, or by 0.04 × 10²¹ V/m² where it is small.", "Where the asymmetry is near 1, Vzz's sign and axis say little."]}, "run_times": {"this_property": ["r²SCAN single point with electric field gradients, 2 runs (15 atoms): 10 s (7×7×7 k-mesh) and 17 s (9×9×9 k-mesh) on 16 vCPUs (AMD EPYC).", "r²SCAN single point (15 atoms, 7×7×7 k-mesh): 15 s on 16 vCPUs (AMD EPYC).", "Together these used 11 vCPU-minutes."]}}